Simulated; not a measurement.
{"formula": "SnVO2", "space_group": "R-3m", "property": "surface energy and work function", "of": {"face": "(0 1 -1 2)", "termination": "O, with SnV at 0.59 Å beneath it as cut"}, "method": {"name": "r²SCAN on a slab", "program": "dft", "known_error": "In our r²SCAN tests on four faces of Fe and Ni, work functions were 0.25 to 1.0 eV too low, and Fe's mean surface energy matched measurement; other magnets' are untested."}, "notes": ["The slab was started in the crystal's magnetic order, and no other was tried at the face.", "The surface stress is rough: in our test on one face of a metal, it went from 0.8 to 1.9 N/m with the mesh and the thickness.", "The moments are sizes, for each element's outermost atoms, however deep those lie. Each is within a sphere whose radius is about 0.4 of its atom's shortest bond, so a change in that bond at the face changes the value by that alone.", "The cut breaks 9.7 V–O (2.10 Å) bonds per nm², for the two new faces together.", "The slab's atoms weren't shaken in DFT, so any distortion that orders the orbitals at the face may have been missed. In our tests with a U on six faces whose ions have a choice of orbitals, shaking lowered two surface energies, by 12 and 23%.", "The slab is bare and stoichiometric. A learned potential (PET-OMat) chose its cut and starting positions, from which r²SCAN relaxed it. A reconstruction may have been missed, and no other thickness was tried.", "The values leave out spin–orbit coupling.", "The remaining notes are on the crystal's structure and ground state.", "Without a U, r²SCAN can turn an insulating oxide or halide with moments into a metal.", "r²SCAN can give a metal moments that are too large, or that the real one lacks, and can choose the wrong order."], "caution": "Some of these results are doubtful; see the notes after them.", "structure": {"cell": {"a": 3.074, "c": 19.841}, "sites": [["Sn", "3a", 0, 0, 0], ["V", "3b", 0, 0, 0.5], ["O", "6c", 0, 0, 0.1157]], "relaxed_in": "r²SCAN", "starting_structure": "a calculated one from the Alexandria database", "slab": {"atoms": 24, "thickness_A": 15.7, "surface_cell": {"a": 3.02, "b": 6.83, "gamma": 90.0}}}, "values": {"surface_energy_J_per_m2": 0.61, "work_function_eV": 3.79, "tensile_surface_stress_averaged_over_directions_N_per_m": 0.6, "outer_atoms_move_out_from_slab_middle_A": {"O": -0.24}, "moment_within_spheres_of_topmost_atoms_μB": {"V": 1.42}, "their_moment_within_spheres_in_the_crystal_μB": {"V": 1.5}}, "ground_state": {"method": "r²SCAN", "program": "dft", "energy_above_hull_meV_per_atom": 133, "magnetic_order": "antiferromagnetic", "kind_of_order_is_decided_in_this_method": false}, "notes_on_the_results": {"notes": ["In r²SCAN+U (U = 1 eV on V) the crystal is a metal. Here it's relaxed and cut without the U, which our slabs keep only for closed shells, or for magnets with a clear gap. The slab's d or f electrons may still have settled in other orbitals than the crystal's, which isn't checked directly.", "The remaining notes are on the crystal's structure and ground state.", "The magnetic order is undecided, since the lowest states are too close to rank with confidence.", "In its magnetic order, a distortion strains the crystal by up to 2.0% and shifts atoms by up to 0.02 Å, which is averaged out in the structure that is given."]}, "run_times": {"this_property": ["The learned potential PET-OMat, first guess at the structure, which DFT may not use (8 atoms): 16 s on 4 vCPUs (Intel Xeon).", "The learned potential PET-OMat, screening and relaxations of candidate slabs, 3 runs (at most 96 atoms): from 28 s (1 face) to 2.5 min (12 faces) on 16 vCPUs (Intel Xeon), summing to 3.8 min.", "r²SCAN relaxation in a fixed cell, 4 runs (spin-polarised, cell with vacuum): from 2.0 min (24 atoms, 72 k-points, 6 steps) to 17 min (64 atoms, 18 k-points, 14 steps) on 16 vCPUs (AMD EPYC), summing to 29 min.", "r²SCAN single point, 8 runs (spin-polarised): from 21 s (8 atoms, 1,872 k-points) to 9.0 min (64 atoms, 40 k-points, cell with vacuum) on 16 vCPUs (AMD EPYC), summing to 22 min.", "Together these used 15 vCPU-hours.", "These runs were for 4 cuts of its faces together."]}}